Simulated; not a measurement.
{"formula": "PtAl", "space_group": "P2_13", "property": "relaxed structure and ground state", "method": {"name": "rev-vdW-DF2", "program": "VASP 6.6.1", "in_general": "The crystal is relaxed with density functional theory in VASP, a plane-wave PAW code, using rev-vdW-DF2, a nonlocal van der Waals functional, with spin. DFT starts from a learned potential's guess (PET-MAD or PET-OMat) where that lies near the starting structure, and from the starting structure too where the guess goes far. A few collinear magnetic orders are tried wherever a moment survives, and the relaxation keeps the starting symmetry unless such an order lowers it. All this is at 0 K, for perfectly ordered crystals, without zero-point energy, spin–orbit coupling or a Hubbard U. VASP gives the energies, forces and stresses, and our own optimiser moves the atoms and the cell, with the stress corrected for the finite cutoff."}, "structure": {"cell": {"a": 4.896}, "sites": [["Pt", "4a", 0.094, 0.094, 0.094], ["Al", "4a", 0.406, 0.406, 0.406]], "relaxed_in": "rev-vdW-DF2", "starting_structure": "a calculated one from the Materials Project", "before_relaxation": {"space_group": "P2_13", "cell": {"a": 4.879}, "sites": [["Pt", "4a", 0.0949, 0.0949, 0.0949], ["Al", "4a", 0.406, 0.406, 0.406]]}}, "values": {"volume_Å3_per_atom": 14.67, "density_g_per_cm3": 12.57, "formation_energy_eV_per_atom": -1.046, "band_gap_eV": 0.0, "magnetic_order": "none"}, "notes_on_the_results": {"notes": ["Relaxed PtAl: space group P2_13, 8 atoms in the primitive cell, 14.67 Å³ per atom, 12.57 g/cm³", "Neighbours: Pt has 7 Al (6 at 2.62 and 1 at 2.65 Å) and 6 Pt at 3.03 Å. Al has 7 Pt (6 at 2.62 and 1 at 2.65 Å) and 6 Al at 3.03 Å.", "Formation energy: −1.046 eV per atom, from fcc Pt (space group Fm-3m) and fcc Al (space group Fm-3m).", "Magnetism: no moments. No lower state came from starting with parallel spins.", "Band gap (rev-vdW-DF2): none, so it is a metal. Its electrons could fill whole bands, but these overlap the next by at least 1.21 eV. The density of states at the Fermi level, averaged over about 0.1 eV, is 0.17 per eV per atom."]}, "run_times": {"this_calculation": ["VASP, rev-vdW-DF2 single point, 4 runs (8 atoms): from 21 s (250 k-points, light settings) to 41 s (432 k-points) on 16 vCPUs, summing to 2.0 min.", "The learned potential PET-OMat, finite-difference Hessian to precondition DFT's relaxation (8 atoms): 9 s on 4 vCPUs (AMD EPYC).", "VASP, rev-vdW-DF2 relaxation (8 atoms, 250 k-points, 3 steps): 61 s on 16 vCPUs (Intel Xeon).", "VASP, rev-vdW-DF2 single point with band energies (8 atoms, 432 k-points, bands at 69 k-points): 66 s on 16 vCPUs (AMD EPYC).", "Together these used 66 vCPU-minutes."]}}